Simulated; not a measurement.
{"formula": "AlTaO4", "space_group": "Pnc2", "property": "electronic permittivity and Born charges", "method": {"name": "HSE06 perturbation theory, with the ions held, on the structure from r²SCAN", "program": "dft", "known_error": "In our tests of HSE06 on 19 crystals without moments, the electronic permittivity was typically 2% from the measured one, and at worst 35% too low."}, "notes": ["The indices and the reflectance, at normal incidence, hold well below the gap and above the vibrations, and the polarisability is by Clausius and Mossotti's relation. A single permittivity is a mean over directions, and the single index and the reflectance follow from the mean electronic permittivity. The principal indices are listed lowest first, and the birefringence is their spread.", "Tensors have x along a and y in the plane of a and b, and a Born tensor is that of the atom at its site's listed position, with a row for each direction of the field. An element's sites are numbered in the structure's order.", "The structure's stability wasn't tested in HSE06.", "The values leave out spin–orbit coupling.", "The remaining notes are on the crystal's structure and ground state.", "In a wide-gap oxide of Ti, V, Nb, Ta, Mo or W, the gap in r²SCAN is typically 0 to 15% below the measured edge of absorption, by our tests."], "values": {"electronic_permittivity": 4.11, "refractive_index": 2.03, "principal_refractive_indices": [1.994, 2.014, 2.076], "birefringence": 0.082, "reflectance_below_the_gap": 0.115, "electronic_polarisability_Å3_per_formula_unit": 7.37, "electronic_permittivity_tensor": [[4.06, 0, 0], [0, 4.31, 0], [0, 0, 3.98]], "born_charges_e": [{"site": "Al", "mean": 3.46, "tensor": [[4.11, 0.66, 0], [-0.16, 3.26, 0], [0, 0, 3.02]]}, {"site": "Ta", "mean": 6.11, "tensor": [[5.3, -0.49, 0], [0.42, 6.93, 0], [0, 0, 6.1]]}, {"site": "O1", "mean": -2.3, "tensor": [[-2.75, 0.75, -0.29], [0.91, -2.22, -0.11], [-0.2, -0.19, -1.94]]}, {"site": "O2", "mean": -2.49, "tensor": [[-1.96, -0.48, 0.05], [-0.61, -2.88, 1.45], [0.25, 1.34, -2.62]]}]}, "structure": {"cell": {"a": 4.836, "b": 4.583, "c": 5.467}, "sites": [["Al", "2a", 0, 0, 0], ["Ta", "2b", 0.5, 0, 0.3481], ["O", "4c", 0.1715, 0.2343, 0.271], ["O", "4c", 0.3202, 0.7166, 0.5442]], "relaxed_in": "r²SCAN", "starting_structure": "a calculated one from the Alexandria database"}, "ground_state": {"method": "r²SCAN", "program": "dft", "energy_above_hull_meV_per_atom": 40, "magnetic_order": "none"}, "notes_on_the_results": {"notes": ["The remaining notes are on the crystal's structure and ground state.", "The crystal lies 40 meV per atom above another structure of this formula, a measured one (COD 9004254) in space group Pbcn."]}, "run_times": {"this_property": ["HSE06 single point (12 atoms, 24 k-points): 9 s on 16 vCPUs (Intel Xeon).", "HSE06 DFPT permittivity and Born charges with their ground state (12 atoms, 24 k-points, further k-points of its own for the field's response): 28 s on 16 vCPUs (Intel Xeon).", "Together these used 9.9 vCPU-minutes."]}}